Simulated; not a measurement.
{"formula": "La2Y3Pt2", "space_group": "C2/m", "property": "magnetic moments under pressure", "method": {"name": "r²SCAN, from cells of slightly less and more volume with the shape and atoms relaxed, at 0 K", "program": "dft", "known_error": "In our tests of r²SCAN on three strongly magnetic metals, the net moment's fall with pressure was within 12% of the measured one in two of them, but three times too small in YFe₂, and in 29 crystals whose d ln m/d ln V was 1 or more, another meta-GGA found no magnetic order in half, and typically differed by a factor of two in the rest."}, "notes": ["The values leave out spin–orbit coupling."], "caution": "The crystal's structure or ground state is in some doubt; see the notes after the results.", "structure": {"cell": {"a": 12.738, "b": 3.801, "c": 9.323, "beta": 116.94}, "sites": [["La", "4i", 0.3327, 0, 0.1891], ["Y", "2a", 0, 0, 0], ["Y", "4i", 0.118, 0, 0.4311], ["Pt", "4i", 0.3311, 0, 0.7567]], "relaxed_in": "r²SCAN", "starting_structure": "a calculated one from the Alexandria database"}, "values": {"log_moment_slope_with_log_volume": 1.65, "hydrostatic_bulk_modulus_GPa": 48.6}, "ground_state": {"method": "r²SCAN", "program": "dft", "energy_above_hull_meV_per_atom": 27, "magnetic_order": "ferromagnetic", "kind_of_order_is_decided_in_this_method": false}, "notes_on_the_results": {"notes": ["With 2% less and more volume (steps of 0.02 in ln V), and the shape and atoms relaxed, in the same magnetic order, the pressure changes by +1.02 and −0.92 GPa, which is a bulk modulus of 48.6 GPa. Each 1% of volume changes a by 0.32%, b by 0.29% and c by 0.35%, and the angles too.", "The integral of the spin density's size, which is 0.26 μB per atom, changes by −3.89% when squeezed and by +2.70% when stretched, so d ln m/d ln V is 1.65. The net moment changes by +0.009 and −0.029 μB per formula unit.", "The remaining notes are on the crystal's structure and ground state.", "The magnetic order is undecided, since a rougher run with opposed spins, which are slight within the atomic spheres, ended near or below parallel spins and wasn't followed up. DFT often gives a metal weak moments that the real one lacks, so this one's may not be real."]}, "run_times": {"this_property": ["r²SCAN relaxation in a fixed cell, 7 runs (7 atoms, 432 k-points, spin-polarised): from 69 s (2 steps) to 2.3 min (5 steps) on 16 vCPUs (Intel Xeon), summing to 11 min."]}}